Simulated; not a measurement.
{"formula": "BiSc2OsO8", "space_group": "Cmmm", "property": "band gap", "method": {"name": "HSE06, without phonons or spin–orbit coupling", "program": "dft", "known_error": "In our one test on a magnet of a 4d or 5d metal HSE06's gap was about 2 eV wider than the measured one, and in 44 magnetic insulators of 3d metals it missed by 0.7 eV on average."}, "notes": ["Whether the gap is direct is judged in the zone of the magnetic cell, which is twice as large as the crystal's primitive cell and folds its bands.", "Spin–orbit coupling, which is left out, may narrow or close this gap.", "In our tests on 266 insulators with bismuth, it took 0.45 eV off the gap in the median, and up to 1.7.", "An atomic sphere holds only a third to three quarters of a 4d or 5d ion's spin.", "The remaining notes are on the crystal's structure and ground state.", "The magnetic orders were compared without spin–orbit coupling, which is strong on Os, and can change which is lowest.", "r²SCAN can choose the wrong magnetic order, or give one to a crystal that really has none."], "caution": "Some of these results are doubtful; see the notes after them.", "structure": {"cell": {"a": 6.715, "b": 6.807, "c": 6.479}, "sites": [["Bi", "2a", 0, 0, 0], ["Sc", "4l", 0, 0.5, 0.2505], ["Os", "2d", 0, 0, 0.5], ["O", "4g", 0.3152, 0, 0], ["O", "4h", 0.2815, 0, 0.5], ["O", "8n", 0, 0.1904, 0.2763]], "relaxed_in": "r²SCAN", "starting_structure": "a calculated one from the Alexandria database"}, "values": {"band_gap_eV": 1.06, "gap_type": "indirect, but nearly direct", "least_direct_gap_eV": 1.09, "band_gap_with_spin_orbit_eV": null, "sizes_of_the_largest_moments_within_atomic_spheres_μB": {"Os": 0.51}}, "ground_state": {"method": "r²SCAN", "program": "dft", "energy_above_hull_meV_per_atom": 56, "band_gap_eV": 0.2, "band_gap_with_spin_orbit_eV": 0.22, "magnetic_order": "antiferromagnetic"}, "notes_on_the_results": {"notes": ["HSE06 can hold up moments and open a false gap in a compound of a 4d or 5d metal that is really a metal, as many ruthenates and molybdates are.", "HSE06 with spin–orbit coupling isn't set up here for magnets. The change that the coupling makes in r²SCAN would leave a gap of 1.08 eV, but what it does to this partly filled shell there needn't hold in HSE06."]}, "run_times": {"this_property": ["HSE06 single point with band energies, 3 runs (24 atoms, 3×3×3 k-mesh, spin-polarised): from 59 s (bands at 10 k-points) to 87 s (bands at 11 k-points) on 16 vCPUs (Intel Xeon), summing to 3.5 min."]}}